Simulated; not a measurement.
{"formula": "Y2Mn2B2C", "space_group": "C2/m", "property": "surface energy and work function", "of": {"face": "(2 0 -1)", "termination": "B, with Mn at 0.25 Å beneath it as cut"}, "method": {"name": "r²SCAN on a slab", "program": "dft", "known_error": "In our r²SCAN tests on four faces of Fe and Ni, work functions were 0.25 to 1.0 eV too low, and Fe's mean surface energy matched measurement; other magnets' are untested."}, "notes": ["The slab was started in the crystal's magnetic order, and no other was tried at the face.", "The surface stress is rough: in our test on one face of a metal, it went from 0.8 to 1.9 N/m with the mesh and the thickness.", "The moments are sizes, for each element's outermost atoms, however deep those lie. Each is within a sphere whose radius is about 0.4 of its atom's shortest bond, so a change in that bond at the face changes the value by that alone.", "The slab is bare and stoichiometric. A learned potential (PET-OMat) chose its cut and starting positions, from which r²SCAN relaxed it. A reconstruction may have been missed, and no other thickness was tried.", "The remaining notes are on the crystal's structure and ground state.", "r²SCAN can give a metal moments that are too large, or that the real one lacks, and can choose the wrong order."], "values": {"surface_energy_J_per_m2": 1.98, "work_function_eV": 4.35, "tensile_surface_stress_averaged_over_directions_N_per_m": -0.4, "outer_atoms_move_out_from_slab_middle_A": {"B": -0.28}, "moment_within_spheres_of_topmost_atoms_μB": {"Mn": 2.71}, "their_moment_within_spheres_in_the_crystal_μB": {"Mn": 1.62}}, "structure": {"cell": {"a": 10.304, "b": 3.555, "c": 6.445, "beta": 124.87}, "sites": [["Y", "4i", 0.4372, 0, 0.684], ["Mn", "4i", 0.2056, 0, 0.0897], ["B", "4i", 0.1857, 0, 0.7437], ["C", "2a", 0, 0, 0]], "relaxed_in": "r²SCAN", "starting_structure": "a calculated one from the Alexandria database", "slab": {"atoms": 21, "thickness_A": 14.9, "surface_cell": {"a": 3.55, "b": 5.77, "gamma": 72.1}}}, "ground_state": {"method": "r²SCAN", "program": "dft", "energy_above_hull_meV_per_atom": 67, "magnetic_order": "ferromagnetic"}, "notes_on_the_results": {"notes": ["The cut breaks 20.5 Y–B (2.96 Å), 10.3 Mn–B (2.12 Å), 10.3 Mn–Mn (2.56 Å), 10.3 Y–Mn (3.09 Å) and 5.1 Y–Y (3.29 Å) bonds per nm², for the two new faces together.", "Another cut of this face gives 2.22 J/m²."]}, "run_times": {"this_property": ["The learned potential PET-OMat, first guess at the structure, which DFT may not use (7 atoms): 7 s on 4 vCPUs (AMD EPYC).", "The learned potential PET-OMat, screening and relaxations of candidate slabs, 3 runs (at most 96 atoms): from 43 s (1 face) to 3.9 min (15 faces) on 16 vCPUs (AMD EPYC), summing to 5.4 min.", "r²SCAN relaxation in a fixed cell, 6 runs (spin-polarised, cell with vacuum): from 57 s (14 atoms, 121 k-points, 5 steps) to 7.0 min (42 atoms, 36 k-points, 6 steps) on 16 vCPUs, summing to 21 min.", "r²SCAN single point, 12 runs (spin-polarised): from 31 s (7 atoms, 2,304 k-points) to 11 min (42 atoms, 80 k-points, cell with vacuum) on 16 vCPUs, summing to 39 min.", "Together these used 17 vCPU-hours.", "These runs were for 6 cuts of its faces together."]}}